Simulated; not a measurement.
{"formula": "La3Zn2Sb3O14", "space_group": "R-3m", "property": "Seebeck coefficient against doping and temperature", "of": {"carriers": "electrons"}, "method": {"name": "Boltzmann equation at a constant relaxation time, on HSE06's bands with spin–orbit coupling, as our own script fitted them to its levels and r²SCAN's", "program": "The DFT code and BoltzTraP2 26.3.1", "known_error": "In our only tests with gaps over 1 eV in r²SCAN, on three oxides and TiCoSb, whose gaps reach 2.2 eV, it fell short of all 14 measured coefficients, typically by a third."}, "notes": ["BoltzTraP2 interpolated the bands from 103 k-points that symmetry leaves distinct, and misses further points near the edges by about 2 meV.", "Each mass is that of one parabolic band with as many electrons and the same conductivity or Seebeck coefficient.", "The values without an axis are for grains of all orientations side by side.", "While one sign of carrier conducts, the coefficient depends on how the relaxation time changes with energy, and not on its length. The second set of values has scattering in proportion to the density of states, which in doped crystals missed measurements by more, nearly always falling short, and sometimes had the wrong sign.", "The highest power factor is sought among the dopings of 10¹⁷ to 10²¹ per cm³ that give the coefficient the carriers' own sign, and leave the Fermi level within 0.5 eV of the gap.", "Doping only moves the Fermi level in the static crystal's bands, which is crude at 10²¹ per cm³. Phonon drag and polarons are left out, and whether the crystal can be so doped or so heated isn't calculated.", "The remaining notes are on the crystal's structure and ground state.", "The gap in r²SCAN is typically 20 to 30% too narrow, by our tests."], "caution": "Some of these results are doubtful; see the notes after them.", "values": {"net_doping_per_cm3": [1e+18, 1e+19, 1e+20, 1e+21], "seebeck_coefficient_microvolt_per_K": {"300 K": [-366, -179, -52, null], "600 K": [-456, -262, -99, null], "900 K": [-510, -314, -137, null]}, "seebeck_coefficient_with_scattering_by_density_of_states_microvolt_per_K": {"300 K": [-316, -138, -31, null], "600 K": [-406, -214, -63, null], "900 K": [-458, -263, -93, null]}, "seebeck_coefficient_by_axis_microvolt_per_K": {"a": {"300 K": [-366, -179, -53, null], "600 K": [-457, -263, -100, null], "900 K": [-511, -315, -139, null]}, "c": {"300 K": [-365, -178, -51, null], "600 K": [-454, -260, -97, null], "900 K": [-507, -311, -134, null]}}, "conductivity_over_relaxation_time_1e18_per_ohm_m_s": {"300 K": [0.075, 0.74, 6.9, null], "600 K": [0.072, 0.71, 6.7, null], "900 K": [0.069, 0.69, 6.5, null]}, "conductivity_over_relaxation_time_by_axis_1e18_per_ohm_m_s": {"a": {"300 K": [0.077, 0.76, 7.1, null], "600 K": [0.074, 0.74, 7.0, null], "900 K": [0.072, 0.71, 6.8, null]}, "c": {"300 K": [0.07, 0.7, 6.3, null], "600 K": [0.067, 0.67, 6.2, null], "900 K": [0.064, 0.64, 6.0, null]}}, "fermi_level_above_the_conduction_band_bottom_eV": {"300 K": [-0.04, 0.03, 0.2, null], "600 K": [-0.14, -0.02, 0.19, null], "900 K": [-0.27, -0.08, 0.17, null]}, "conductivity_mass_in_electron_masses": {"300 K": [0.38, 0.38, 0.41, null], "600 K": [0.39, 0.39, 0.42, null], "900 K": [0.41, 0.41, 0.43, null]}, "seebeck_mass_in_electron_masses": {"300 K": [0.37, 0.37, 0.38, null], "600 K": [0.37, 0.37, 0.38, null], "900 K": [0.38, 0.38, 0.39, null]}, "highest_power_factor_over_relaxation_time_1e10_W_per_m_K2_s": {"300 K": 2.5, "600 K": 6.9, "900 K": 12}, "doping_at_that_power_factor_per_cm3": {"300 K": 2e+19, "600 K": 5e+19, "900 K": 1e+20}, "seebeck_coefficient_at_that_power_factor_microvolt_per_K": {"300 K": -131, "600 K": -136, "900 K": -137}, "gap_of_these_bands_eV": 3.99}, "structure": {"cell": {"a": 7.55, "c": 17.551}, "sites": [["La", "9d", 0.5, 0, 0.5], ["Zn", "3a", 0, 0, 0], ["Zn", "3b", 0, 0, 0.5], ["Sb", "9e", 0.5, 0, 0], ["O", "6c", 0, 0, 0.1073], ["O", "18h", 0.1296, 0.8704, 0.6871], ["O", "18h", 0.1442, 0.8558, 0.4428]], "relaxed_in": "r²SCAN", "starting_structure": "a guess, made by putting other elements into another crystal's structure, and relaxing or resizing it with learned potentials"}, "ground_state": {"method": "r²SCAN", "program": "dft", "energy_above_hull_meV_per_atom": 0, "magnetic_order": "none"}, "notes_on_the_results": {"notes": ["The bands are r²SCAN's, corrected by a fit to HSE06's own levels at 34 k-points. Near the edges the fit misses a point that is left out of it by about 3 meV, on average.", "The bands have a gap of 3.99 eV, against a gap of 2.95 eV in r²SCAN with spin–orbit coupling. HSE06 places f bands only roughly, so these results would be unreliable if the narrow f bands of La lay near a band edge, which this calculation doesn't tell.", "Within 0.3 eV of their bottom, the conduction bands have minima at Γ (one valley).", "A null Seebeck coefficient at one doping is where the Fermi level would lie over 0.5 eV beyond the gap, which wasn't calculated."]}, "run_times": {"this_property": ["r²SCAN+SOC single point with band energies, 5 runs (22 atoms, 50 k-points): from 11 s (bands at 4 k-points) to 61 s (bands at 69 k-points) on 16 vCPUs, summing to 2.3 min.", "Gaussian-process model of a hybrid's correction to the bands, 3 runs: 1 to 2 s each on 4 vCPUs (AMD EPYC), summing to 5 s.", "HSE06+SOC single point with band energies, 4 runs (22 atoms, 16 k-points, light settings): from 1.8 min (bands at 6 k-points) to 2.5 min (bands at 9 k-points) on 32 vCPUs (Intel Xeon), summing to 9.0 min.", "BoltzTraP2, band interpolation and Boltzmann transport (22 atoms, 13 bands, 103 irreducible k-points): 4 s on 4 vCPUs (AMD EPYC).", "BoltzTraP2, band interpolation and search for valleys (22 atoms, 13 bands, 103 irreducible k-points): 2 s on 4 vCPUs (AMD EPYC).", "Together these used 5.4 vCPU-hours."]}}